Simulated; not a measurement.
{"formula": "SrFe5As3", "space_group": "Cmcm", "property": "altermagnetism and spin splitting", "method": {"name": "r²SCAN", "program": "dft", "known_error": "Its classing of a given order agreed with a second analysis for all 137 antiferromagnets in our tests, so it is as sure as the calculated order and structure."}, "notes": ["These values belong to the calculated collinear order, which may well not be the real one, and another order would have others.", "The remaining notes are on the crystal's structure and ground state.", "r²SCAN puts the magnetic metals Cr, Fe and Co too low in energy beside many of their compounds, so one that has been made can seem unstable, most of all where that element is among its competing phases.", "r²SCAN can give a metal moments that are too large, or that the real one lacks, and can choose the wrong order."], "structure": {"cell": {"a": 3.76, "b": 12.524, "c": 12.72}, "sites": [["Sr", "4c", 0, 0.1618, 0.25], ["Fe", "4a", 0, 0, 0], ["Fe", "8f", 0, 0.1832, 0.5658], ["Fe", "8f", 0, 0.4368, 0.1343], ["As", "4c", 0, 0.8811, 0.25], ["As", "8f", 0, 0.3759, 0.5576]], "relaxed_in": "r²SCAN", "starting_structure": "a calculated one from the Open Quantum Materials Database"}, "values": {"is_altermagnet": false, "largest_spin_moment_within_a_sphere_μB": 2.88, "best_other_order_less_best_altermagnet_meV_per_magnetic_atom": -27}, "ground_state": {"method": "r²SCAN", "program": "dft", "energy_above_hull_meV_per_atom": 62, "magnetic_order": "antiferromagnetic"}, "notes_on_the_results": {"notes": ["In the calculated order, spins are parallel out to 2.66 Å, and opposed in all of the Fe3–Fe3 pairs at 2.94 Å and in all of the Fe2–Fe2 pairs at 3.02 Å. An element's sites are numbered as they come in the structure. The real crystal's pattern can be another.", "It isn't an altermagnet, since a translation takes one spin's atoms to the other's, which makes the two spins' bands the same at every k-point. Of the orders that were searched, the best altermagnet lies 27 meV per Fe higher. That compares the best order of each sort on the structure and k-points of the search's rougher runs, and so leaves out what each gains by relaxing."]}}